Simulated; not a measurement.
{"material": "amorphous SiO₂/largely crystalline HfO₂ with an oxide layer of 75% Al and 25% Ba", "family": "dipole layers between amorphous silica and largely crystalline hafnia", "design": {"dopant": "Ba", "codopant": "Al", "share": 75}, "added_cations_1e14_per_cm2": {"Al": 5.44, "Ba": 1.81}, "method": "Learned potentials made this structure. NEP89 quenched the two films, and PET-MAD relaxed them, and then, with every mass set to 25 u, melted the middle of the stack at 5000 K, held it at 3200 K for 4.5 ps, cooled it to 1400 K in 9 ps and then to 100 K, and relaxed it. r²SCAN at 500 eV (PAW, Γ point, dipole correction) then relaxed it for up to 12 steps, towards 0.12 eV/Å. Atoms tagged 0 stayed where the potentials put them, and those tagged 2 moved as one body. The undoped stacks' and crystalline oxides' values were calculated beforehand in the DFT code, with the same PAW files. A threshold shift is the vacuum step of a blank, which is the same stack with a layer of HfO₂, less this stack's.", "check_against_measurements": "This method missed its check: for six elements, differences between mean shifts were 0.32 V off, where 0.25 was allowed and predicting no change gives 0.44. That supports a large change's direction, and not its size. The other quantities are unchecked. Measured with Al alone, in other stacks: +40 mV for each 10¹⁴/cm² (Suarez-Segovia et al., IEEE Electron Device Letters), and +0.12 V for 0.56 nm of its oxide (Zheng et al., IEEE Transactions on Electron Devices, 2022). No measured shift was compared for Ba.", "limits": "There is no silicon channel, gate metal or fixed charge, and the layer was put at the interface by hand. The potentials have no explicit long-range electrostatics. PET-MAD's energies favour large dipoles more than r²SCAN's do, so it probably exaggerates differences between layers. The slab's free faces can set its gap. The melt's height is fixed by an assumed volume for each oxide, which the added thickness mostly repeats.", "note": "This is one small glass. Its step scatters from glass to glass by 0.6 to 1.2 V, depending on the layer, so only the mean of many is a prediction. A state's shares are as the DFT code divides it among the atoms, and another division would give other shares.", "zero_of_the_shifts": "The blank only adds HfO₂ to HfO₂, which should shift nothing, yet its vacuum step lies 0.26 ± 0.05 V from that of the stack with no layer, for an unknown cause. So the zero of these shifts is unsure by about that much, and those from the blank were mostly more negative than the measured ones.", "threshold_shift_of_all_cells_V": {"mean": -0.43, "standard_error": 0.08, "cells": 127, "mean_from_the_stack_with_no_layer": -0.165}, "r2SCAN": {"vacuum_step_hafnia_less_silica_eV": -1.246, "slab_gap_eV": 4.239, "highest_filled_state_shares": {"O": 0.95, "Si": 0.0, "Hf": 0.02, "Al": 0.02, "Ba": 0.0}, "lowest_empty_state_shares": {"O": 0.4, "Si": 0.0, "Hf": 0.6, "Al": 0.0, "Ba": 0.0}, "threshold_shift_V": -0.434, "largest_force_left_eV_per_angstrom": 0.081, "dopants": {"Al": {"effective_coordination_number": 4.07, "oxygen_bond_angstrom": 1.796, "share_of_its_oxygens_on_Si": 0.38, "share_of_its_oxygens_on_Hf": 0.62}, "Ba": {"effective_coordination_number": 5.78, "oxygen_bond_angstrom": 2.72, "share_of_its_oxygens_on_Si": 0.82, "share_of_its_oxygens_on_Hf": 0.27}}, "Si_O_Si_bridges": 41, "oxygens_on_one_Si": 14, "O_O_bonds": 0}, "structure_from_the_learned_potentials": {"cell_angstrom": [10.5, 10.5, 29.0], "elements": "O O Si O O Si O Si Si O O O Si O O O O O O O O O O Si O O O O O Si Si O Si Si O O O O Si O O O O Si Si O Si Si Si O O Si Si O Si O O O Si O O O Si O Si O O Si O O O Si O O Hf O O O Hf O Hf O O O O O O Hf O O Hf O O O O O Hf O Hf O Hf O Hf O Hf Hf O Hf Hf Hf O Hf O O Hf O O Hf O Hf O Hf O O O O O O O O Hf Hf O Hf O O O O Hf O Hf O O O O O Al O Ba O O O O Al Al O Al O O O Al Al Ba", "tags": "1011100100000111101111000110011001011110001000101000001011010010000110101212212112111221121111211222112222122221212121221122122111121112222112121111111111111111111", "positions_angstrom": [[7.107, 7.726, 11.966], [4.267, 9.809, 9.044], [6.142, 1.072, 12.562], [0.665, 2.754, 17.56], [5.497, 2.143, 13.598], [1.011, 0.326, 6.997], [6.202, 9.382, 7.124], [9.888, 2.848, 12.488], [4.406, 6.244, 7.466], [1.91, 1.123, 5.895], [3.037, 5.492, 7.856], [6.726, 3.792, 5.436], [10.164, 8.204, 6.884], [0.977, 6.275, 10.372], [9.839, 2.975, 14.082], [4.96, 10.497, 12.171], [1.836, 1.12, 15.727], [7.624, 4.59, 7.854], [2.581, 9.54, 11.034], [8.633, 9.701, 11.081], [8.457, 3.322, 11.839], [3.16, 1.226, 10.45], [8.337, 10.475, 8.114], [10.288, 6.881, 9.426], [7.386, 8.302, 9.163], [1.89, 3.949, 9.587], [2.745, 0.876, 13.196], [5.408, 3.419, 7.718], [9.9, 5.67, 8.42], [3.382, 0.337, 11.855], [8.998, 10.472, 12.483], [10.489, 1.35, 7.702], [3.357, 1.663, 6.422], [1.536, 4.767, 10.939], [8.288, 2.269, 6.782], [0.465, 3.813, 11.739], [7.224, 8.815, 14.5], [3.296, 9.113, 14.456], [7.989, 8.254, 10.71], [9.252, 4.658, 5.932], [2.946, 2.609, 7.703], [0.332, 9.541, 6.271], [7.581, 0.532, 13.105], [2.288, 4.052, 8.031], [7.985, 3.82, 6.464], [8.599, 2.178, 9.418], [7.623, 2.73, 10.61], [4.647, 9.438, 7.503], [2.848, 10.361, 9.571], [0.233, 6.815, 6.249], [1.908, 10.267, 8.221], [6.268, 4.406, 8.707], [8.918, 1.454, 8.021], [4.84, 5.424, 6.1], [6.913, 7.528, 13.622], [10.433, 8.205, 8.498], [2.667, 5.232, 11.935], [6.611, 3.95, 10.181], [7.622, 9.087, 7.778], [9.214, 7.191, 10.593], [4.16, 0.255, 6.65], [5.475, 5.844, 8.674], [1.912, 2.499, 16.492], [4.175, 7.852, 7.256], [10.364, 5.351, 6.888], [8.543, 8.26, 6.725], [1.026, 4.237, 7.03], [4.141, 7.779, 14.802], [9.68, 9.413, 13.516], [4.233, 2.712, 5.506], [6.542, 1.643, 11.085], [5.255, 3.833, 6.121], [3.114, 5.906, 17.587], [6.705, 0.747, 23.504], [7.02, 2.517, 19.45], [6.708, 4.246, 23.514], [1.454, 0.745, 23.504], [5.813, 9.536, 17.989], [2.75, 9.487, 23.135], [8.066, 0.817, 19.967], [6.935, 5.943, 19.509], [9.476, 2.494, 21.745], [5.593, 0.74, 19.891], [7.21, 2.504, 15.589], [8.816, 2.269, 18.045], [9.147, 7.746, 23.556], [6.754, 5.993, 21.552], [4.504, 4.252, 17.905], [5.648, 4.178, 19.892], [6.75, 9.496, 21.547], [1.784, 5.994, 19.365], [0.345, 0.86, 19.813], [1.979, 3.833, 15.597], [0.587, 6.265, 17.698], [6.754, 2.503, 21.55], [5.264, 7.272, 13.687], [1.684, 5.726, 15.964], [1.502, 5.991, 21.552], [2.752, 2.49, 23.138], [6.706, 7.748, 23.505], [7.09, 9.479, 19.481], [8.151, 4.364, 19.222], [8.002, 9.493, 23.13], [4.222, 9.489, 21.745], [0.088, 0.744, 22.03], [8.003, 2.492, 23.134], [4.84, 7.784, 16.203], [8.002, 5.993, 23.137], [2.751, 5.988, 23.139], [0.087, 7.743, 22.031], [3.896, 7.74, 23.562], [4.468, 0.659, 18.113], [3.9, 4.239, 23.564], [4.526, 0.895, 15.9], [5.336, 7.741, 22.034], [0.395, 7.702, 19.907], [4.225, 5.991, 21.751], [9.029, 2.304, 15.797], [1.454, 7.74, 23.507], [0.091, 4.244, 22.035], [2.922, 4.234, 19.496], [1.898, 9.47, 19.397], [9.147, 0.741, 23.555], [9.474, 9.495, 21.739], [0.218, 6.176, 14.725], [3.895, 0.735, 23.557], [1.505, 2.5, 21.551], [2.948, 7.641, 19.559], [0.298, 4.2, 19.698], [2.992, 6.588, 14.705], [4.512, 7.797, 18.129], [5.341, 4.243, 22.038], [5.688, 5.94, 17.977], [1.791, 2.54, 19.437], [0.685, 9.406, 17.889], [4.227, 2.493, 21.751], [1.5, 9.492, 21.548], [9.15, 4.242, 23.558], [5.336, 0.741, 22.032], [8.152, 7.504, 19.198], [9.83, 8.001, 18.079], [1.458, 4.243, 23.512], [8.707, 9.726, 18.25], [9.475, 5.994, 21.748], [7.752, 6.244, 14.198], [2.906, 0.82, 19.556], [3.154, 0.339, 14.843], [9.23, 4.614, 16.565], [1.278, 7.687, 12.783], [3.321, 9.477, 17.895], [5.699, 2.43, 17.948], [9.971, 1.235, 12.114], [9.132, 0.365, 15.789], [9.078, 6.066, 15.395], [8.787, 9.29, 15.122], [9.156, 7.778, 16.138], [9.401, 0.736, 18.797], [3.102, 2.468, 17.655], [4.759, 3.861, 15.931], [5.682, 7.759, 19.912], [5.516, 2.319, 15.443], [9.626, 3.964, 18.237], [4.627, 4.665, 13.292]]}, "structure_after_r2SCAN": {"cell_angstrom": [10.5, 10.5, 29.0], "elements": "O O Si O O Si O Si Si O O O Si O O O O O O O O O O Si O O O O O Si Si O Si Si O O O O Si O O O O Si Si O Si Si Si O O Si Si O Si O O O Si O O O Si O Si O O Si O O O Si O O Hf O O O Hf O Hf O O O O O O Hf O O Hf O O O O O Hf O Hf O Hf O Hf O Hf Hf O Hf Hf Hf O Hf O O Hf O O Hf O Hf O Hf O O O O O O O O Hf Hf O Hf O O O O Hf O Hf O O O O O Al O Ba O O O O Al Al O Al O O O Al Al Ba", "tags": "1011100100000111101111000110011001011110001000101000001011010010000110101212212112111221121111211222112222122221212121221122122111121112222112121111111111111111111", "positions_angstrom": [[7.076, 7.798, 11.876], [4.267, 9.809, 9.044], [6.11, 1.061, 12.437], [0.562, 2.808, 17.298], [5.461, 2.174, 13.41], [1.011, 0.326, 6.997], [6.202, 9.382, 7.124], [9.877, 2.861, 12.408], [4.406, 6.244, 7.466], [1.91, 1.123, 5.895], [3.037, 5.492, 7.856], [6.726, 3.792, 5.436], [10.164, 8.204, 6.884], [1.007, 6.289, 10.321], [9.873, 3.006, 13.992], [4.925, 10.476, 12.102], [1.726, 1.097, 15.562], [7.624, 4.59, 7.854], [2.537, 9.608, 10.997], [8.685, 9.73, 10.978], [8.402, 3.284, 11.827], [3.196, 1.27, 10.374], [8.337, 10.475, 8.114], [10.288, 6.881, 9.426], [7.386, 8.302, 9.163], [1.896, 3.934, 9.577], [2.719, 1.021, 13.078], [5.408, 3.419, 7.718], [9.9, 5.67, 8.42], [3.368, 0.395, 11.789], [8.992, 10.503, 12.385], [10.489, 1.35, 7.702], [3.357, 1.663, 6.422], [1.525, 4.774, 10.905], [8.288, 2.269, 6.782], [0.391, 3.853, 11.633], [7.123, 8.859, 14.392], [3.173, 9.164, 14.23], [8.016, 8.285, 10.672], [9.252, 4.658, 5.932], [2.946, 2.609, 7.703], [0.332, 9.541, 6.271], [7.561, 0.544, 12.973], [2.288, 4.052, 8.031], [7.985, 3.82, 6.464], [8.599, 2.178, 9.418], [7.592, 2.714, 10.576], [4.647, 9.438, 7.503], [2.854, 10.392, 9.543], [0.233, 6.815, 6.249], [1.908, 10.267, 8.221], [6.268, 4.406, 8.707], [8.918, 1.454, 8.021], [4.84, 5.424, 6.1], [6.807, 7.586, 13.503], [10.433, 8.205, 8.498], [2.652, 5.217, 11.905], [6.597, 3.962, 10.185], [7.622, 9.087, 7.778], [9.232, 7.201, 10.601], [4.16, 0.255, 6.65], [5.475, 5.844, 8.674], [1.81, 2.52, 16.24], [4.175, 7.852, 7.256], [10.364, 5.351, 6.888], [8.543, 8.26, 6.725], [1.026, 4.237, 7.03], [4.019, 7.826, 14.557], [9.627, 9.424, 13.42], [4.233, 2.712, 5.506], [6.505, 1.597, 10.947], [5.255, 3.833, 6.121], [3.016, 5.9, 17.318], [6.618, 0.755, 23.215], [6.936, 2.519, 19.172], [6.621, 4.254, 23.225], [1.366, 0.753, 23.216], [5.722, 9.548, 17.72], [2.662, 9.495, 22.846], [7.974, 0.814, 19.692], [6.838, 5.953, 19.227], [9.388, 2.502, 21.456], [5.507, 0.766, 19.61], [7.142, 2.55, 15.349], [8.732, 2.298, 17.829], [9.059, 7.754, 23.268], [6.666, 6.001, 21.263], [4.418, 4.278, 17.638], [5.552, 4.186, 19.596], [6.663, 9.504, 21.258], [1.702, 5.999, 19.092], [0.254, 0.855, 19.519], [1.903, 3.829, 15.319], [0.489, 6.241, 17.431], [6.667, 2.511, 21.261], [5.156, 7.36, 13.454], [1.594, 5.713, 15.695], [1.414, 5.999, 21.263], [2.665, 2.498, 22.849], [6.618, 7.756, 23.217], [7.003, 9.477, 19.201], [8.06, 4.382, 18.976], [7.914, 9.501, 22.842], [4.134, 9.497, 21.456], [0.0, 0.752, 21.742], [7.915, 2.5, 22.846], [4.742, 7.811, 15.944], [7.915, 6.001, 22.848], [2.663, 5.996, 22.851], [-0.0, 7.751, 21.742], [3.808, 7.748, 23.273], [4.379, 0.673, 17.856], [3.813, 4.247, 23.275], [4.451, 0.922, 15.678], [5.249, 7.749, 21.746], [0.314, 7.706, 19.63], [4.137, 5.999, 21.463], [8.946, 2.334, 15.632], [1.366, 7.748, 23.218], [0.003, 4.252, 21.746], [2.828, 4.245, 19.243], [1.804, 9.488, 19.107], [9.059, 0.749, 23.267], [9.386, 9.503, 21.45], [0.101, 6.154, 14.491], [3.807, 0.743, 23.269], [1.417, 2.508, 21.262], [2.859, 7.653, 19.275], [0.204, 4.214, 19.444], [2.88, 6.639, 14.476], [4.42, 7.812, 17.863], [5.254, 4.251, 21.75], [5.598, 5.959, 17.691], [1.701, 2.554, 19.164], [0.606, 9.378, 17.597], [4.139, 2.501, 21.462], [1.413, 9.499, 21.259], [9.062, 4.25, 23.269], [5.248, 0.749, 21.743], [8.063, 7.504, 18.94], [9.748, 7.983, 17.836], [1.37, 4.251, 23.224], [8.631, 9.71, 17.996], [9.387, 6.001, 21.459], [7.592, 6.26, 14.054], [2.817, 0.838, 19.28], [3.058, 0.37, 14.681], [9.102, 4.637, 16.352], [1.171, 7.747, 12.646], [3.232, 9.496, 17.618], [5.624, 2.437, 17.652], [9.984, 1.252, 12.037], [9.049, 0.397, 15.641], [8.972, 6.058, 15.184], [8.698, 9.316, 14.992], [9.069, 7.765, 15.913], [9.303, 0.733, 18.522], [3.007, 2.505, 17.393], [4.686, 3.897, 15.675], [5.594, 7.765, 19.63], [5.448, 2.349, 15.25], [9.54, 4.006, 18.004], [4.73, 4.717, 13.088]]}, "run_times": ["melt and quench of 2 cells with the learned potential PET-MAD, 64 runs (163 atoms): 2,420 to 5,878 s each on 4 vCPUs (AMD EPYC, Intel Xeon).", "r²SCAN relaxation, 127 runs (163 atoms): 106 to 1,000 s each on 16 vCPUs (AMD EPYC, Intel Xeon).", "HSE06 single point, 4 runs (163 atoms): 404 to 1,352 s each on 16 vCPUs (AMD EPYC, Intel Xeon)."]}